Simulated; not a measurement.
{"formula": "Lu(OH)3", "space_group": "R-3", "property": "effective masses", "method": {"name": "r²SCAN without spin–orbit coupling or phonons, as the bare bands' conductivity masses, averaged over each edge's carriers at 300 K", "program": "The DFT code and BoltzTraP2 26.3.1", "known_error": "In our tests against HSE06 with spin–orbit coupling, r²SCAN's mean masses were 8% off for the electrons of 12 semiconductors and 13% off for the holes of nine, which were mostly too light."}, "notes": ["A carrier's mass is the harmonic mean over directions.", "The distance to the next band is the least at one k-point, among the states within 0.1 eV of the edge.", "r²SCAN puts lutetium's filled 4f level too high, so it may form the valence top here or mix into it, where a real crystal's doesn't.", "Coordinates of k are in the reciprocal axes of the conventional cell.", "The remaining notes are on the crystal's structure and ground state.", "The gap in r²SCAN is typically 20 to 30% too narrow, by our tests."], "caution": "Some of these results are doubtful; see the notes after them.", "values": {"electron_mass_mₑ": 0.48, "electron_density_of_states_mass_mₑ": 0.47, "effective_density_of_conduction_states_at_300_K_per_cm3": 8.1e+18, "conduction_bottom_at": "Γ", "distance_to_the_next_conduction_band_eV": 1.89, "hole_mass_mₑ": 3.0, "hole_masses_by_direction_mₑ": {"in the ab plane": 3.0, "along c": 3.0}, "hole_density_of_states_mass_mₑ": 14, "effective_density_of_valence_states_at_300_K_per_cm3": 1.3e+21, "valence_top_at": "zone-boundary point k = (0, 1, 0.5)", "distance_to_the_next_valence_band_eV": 0.0}, "structure": {"cell": {"a": 11.539, "c": 7.124}, "sites": [["Lu", "3a", 0, 0, 0], ["Lu", "9e", 0.5, 0, 0], ["O", "18f", 0.0037, 0.1656, 0.1678], ["O", "18f", 0.0495, 0.2651, 0.601], ["H", "18f", 0.0363, 0.795, 0.9133], ["H", "18f", 0.0907, 0.225, 0.679]], "relaxed_in": "r²SCAN", "starting_structure": "a calculated one from the Alexandria database"}, "ground_state": {"method": "r²SCAN", "program": "dft", "energy_above_hull_meV_per_atom": 0, "magnetic_order": "none"}, "notes_on_the_results": {"notes": ["The valence band comes within 0.02 eV of its top at Γ too.", "Two bands meet at the valence top, to within 5 meV.", "HSE06 puts a band edge in another valley, so the masses may differ from these."]}, "run_times": {"this_property": ["r²SCAN single point with band energies, 6 runs (28 atoms, 32 k-points): from 6 s (bands at 40 k-points) to 27 s (bands at 267 k-points) on 16 vCPUs (AMD EPYC), summing to 1.7 min.", "BoltzTraP2, band interpolation and Boltzmann transport (28 atoms, 8 bands, 637 irreducible k-points): 26 s on 4 vCPUs (AMD EPYC).", "Together these used 29 vCPU-minutes."]}}